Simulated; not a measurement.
{"formula": "LaGaAl2", "space_group": "Amm2", "property": "electric field gradients and quadrupole couplings", "method": {"name": "r²SCAN", "program": "dft", "known_error": "In our tests on 74 crystals, 83 quadrupole couplings of various elements lay typically 10% from the measured ones, and within 25% four times in five, though small ones can be far off."}, "notes": ["The gradients are for atoms at rest. Vzz is the tensor's principal value of largest size. A coupling is the size of eQVzz/h, for the isotope's tabulated quadrupole moment Q (Stone, IAEA, INDC(NDS)-0833, 2021). A site's number counts its element's sites in the structure's order."], "caution": "Some of these results are doubtful; see the notes after them.", "values": {"sites": {"La1": {"Vzz_1e21_V_per_m2": -2.54, "asymmetry": 0.52, "isotope": "139La", "quadrupole_coupling_size_MHz": 12.7, "highest_NQR_line_MHz": 2.64}, "La2": {"Vzz_1e21_V_per_m2": 0.37, "asymmetry": 0.75, "isotope": "139La", "quadrupole_coupling_size_MHz": 1.85, "highest_NQR_line_MHz": 0.374}, "Ga": {"Vzz_1e21_V_per_m2": 0.96, "asymmetry": 0.87, "isotope": "69Ga", "quadrupole_coupling_size_MHz": 3.98, "highest_NQR_line_MHz": 2.23}, "Al1": {"Vzz_1e21_V_per_m2": -0.32, "asymmetry": 0.54, "Vzz_axis": "along a", "isotope": "27Al", "quadrupole_coupling_size_MHz": 1.12, "highest_NQR_line_MHz": 0.32}, "Al2": {"Vzz_1e21_V_per_m2": -0.8, "asymmetry": 0.86, "Vzz_axis": "along c", "isotope": "27Al", "quadrupole_coupling_size_MHz": 2.84, "highest_NQR_line_MHz": 0.769}, "Al3": {"Vzz_1e21_V_per_m2": -0.65, "asymmetry": 0.29, "Vzz_axis": "at 26° to its shortest bond (to Al)", "isotope": "27Al", "quadrupole_coupling_size_MHz": 2.3, "highest_NQR_line_MHz": 0.679}}}, "structure": {"cell": {"a": 4.53, "b": 6.713, "c": 11.63}, "sites": [["La", "2a", 0, 0, 0], ["La", "2b", 0.5, 0, 0.3338], ["Ga", "4d", 0, 0.2064, 0.737], ["Al", "2a", 0, 0, 0.5353], ["Al", "2b", 0.5, 0, 0.801], ["Al", "4e", 0.5, 0.2053, 0.5981]], "relaxed_in": "r²SCAN", "starting_structure": "a calculated one from the Open Quantum Materials Database"}, "ground_state": {"method": "r²SCAN", "program": "dft", "energy_above_hull_meV_per_atom": 29, "magnetic_order": "none"}, "notes_on_the_results": {"notes": ["By Löwdin's projections, Al1's p orbital along the axis of Vzz holds 0.70 electrons, and the two across it 0.70 each on average; Al2's p orbital along the axis of Vzz holds 0.72 electrons, and the two across it 0.65 each on average; Al3's p orbital along the axis of Vzz holds 0.74 electrons, and the two across it 0.67 each on average. These counts move charge from anions to cations, so they compare only between sites with like neighbours, and to about 0.03 electron. In our tests an imbalance of under 0.2 electron followed the gradient poorly.", "At La1, La2 and Ga, a coarser mesh of k-points may change the gradient by up to a quarter, or by 0.04 × 10²¹ V/m² where it is small.", "Where the asymmetry is near 1, Vzz's sign and axis say little."]}, "run_times": {"this_property": ["r²SCAN single point with electric field gradients, 2 runs (8 atoms): 13 s (1,008 k-points) and 17 s (2,304 k-points) on 16 vCPUs (AMD EPYC).", "r²SCAN single point (8 atoms, 480 k-points): 34 s on 4 vCPUs (AMD EPYC).", "Together these used 10 vCPU-minutes."]}}